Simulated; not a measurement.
{"formula": "CePm2Sm3N6", "space_group": "C2/m", "property": "band gap", "method": {"name": "HSE06, without phonons or spin–orbit coupling", "program": "our DFT code", "known_error": "In our tests HSE06 closed several narrow gaps, of up to 0.3 eV, and an optical one of 0.75 eV. A zero can also be false where the real crystal has a lower symmetry."}, "notes": ["The calculation keeps the crystal's symmetry, so it could miss a gap that needs orbitals or charges to order, or atoms to pair.", "The remaining notes are on the crystal's structure and ground state.", "Pm and Sm are calculated as trivalent, with their 4f electrons held in the core, so those moments and levels are left out. Their PAW files are pslibrary's, regenerated with an added f projector that was set by agreement with VASP.", "r²SCAN leaves the 4f electron of trivalent Ce at the Fermi level, which can make an insulator a metal. A partly filled 4f shell has several states in r²SCAN, and a calculation can end in one that is up to 0.1 eV per atom above the lowest."], "caution": "Some of these results are doubtful; see the notes after them.", "structure": {"cell": {"a": 15.594, "b": 3.585, "c": 7.17, "beta": 103.29}, "sites": [["Ce", "2a", 0, 0, 0], ["Pm", "4i", 0.3328, 0, 0.6654], ["Sm", "2c", 0, 0, 0.5], ["Sm", "4i", 0.333, 0, 0.1673], ["N", "4i", 0.1633, 0, 0.0795], ["N", "4i", 0.1659, 0, 0.5848], ["N", "4i", 0.499, 0, 0.244]], "relaxed_in": "r²SCAN", "starting_structure": "a calculated one from the Alexandria database"}, "values": {"band_gap_eV": 0.0}, "ground_state": {"method": "r²SCAN", "program": "our DFT code", "energy_above_hull_meV_per_atom": 2, "band_gap_eV": 0.0, "magnetic_order_without_the_4f_moments_of_Pm_and_Sm": "antiferromagnetic", "kind_of_order_is_decided_in_this_method": false}, "notes_on_the_results": {"notes": ["HSE06 loses the moments that r²SCAN has, so its result is for a state without any.", "The remaining notes are on the crystal's structure and ground state.", "The magnetic order is undecided, since the lowest states are too close to rank with confidence. Only some starts reach its moments, and DFT often gives such a metal moments that the real one lacks, so this one's may not be real. In the real crystal, ordered 4f spins can induce such weak moments, and set their order."]}, "run_times": {"this_property": ["Our DFT code, HSE06 single point with band energies (24 atoms, 48 k-points, bands at 9 k-points, spin-polarised): 3.8 h on 32 vCPUs (Intel Xeon).", "Our DFT code, PBEsol+U single point, 2 runs (24 atoms, 12 k-points, spin-polarised): 34 s to 5.2 min each on 4 vCPUs (Intel Xeon).", "Our DFT code, PBEsol+U search for the lowest filling of the orbitals (24 atoms, 12 k-points, spin-polarised, light settings): 3.6 min on 4 vCPUs (Intel Xeon).", "Our DFT code, HSE06 single point with band energies, unfinished (24 atoms, 48 k-points, bands at 9 k-points, spin-polarised): 10 h on 32 vCPUs (Intel Xeon).", "Together these used 443 vCPU-hours."]}}